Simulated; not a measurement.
{"formula": "Pt5IrSe12", "space_group": "C2/m", "property": "orbital make-up of the electronic states", "method": {"name": "r²SCAN+rVV10, with Löwdin's projections of the states", "program": "our DFT code", "known_error": "In our tests on 61 crystals, our DFT code and VASP agreed within 0.05 eV on a centre and 1 point on a share nine times in ten, but another choice of orbitals often changes a share by 10 to 60% of itself, and typically moves a centre by 0.1 eV, or by 0.3 for an early metal's d and 0.7 for a metal's p."}, "notes": ["Our DFT code projects the states on free atoms' orbitals, made orthogonal by Löwdin's method, and our own script averages over energy, so counts and shares are approximate.", "A shell's centre is the mean energy of the middle 80% of its filled states, over all its element's atoms, and its marks are the means around their 10% and 90% points. Its count includes its share of the bonds, so a formally empty shell has one too.", "Energies are from the Fermi level, and states are counted down to −12 eV, or −17 for Se 4p. A shell may have gaps between its marks, so its centre is a mean and needn't be a level. Weight in a distant band can pull a mark far out, and the centre too.", "Densities of states are of both spins, and are converged to about 5%, except beside narrow peaks and in dips. Those at the Fermi level are averaged over about 0.1 eV, so beside a steep edge they take in its tail.", "The rest of the states lies in shells that aren't named, such as most elements' outer s, or in no orbital, as between the atoms. Most metals' empty p shells aren't projected on, so their neighbours' counts and shares take in part of that weight.", "These states are calculated without spin–orbit coupling, which would split Ir 5d, Pt 5d and Se 4p."], "values": {"filled_shells": {"Pt 5d": {"electrons_per_atom": 8.4, "centre_eV": -4.08, "lower_mark_eV": -6.0, "upper_mark_eV": -1.9}, "Ir 5d": {"electrons_per_atom": 7.7, "centre_eV": -2.58, "lower_mark_eV": -5.3, "upper_mark_eV": -0.6}, "Se 4p": {"electrons_per_atom": 4.3, "centre_eV": -3.57, "lower_mark_eV": -6.3, "upper_mark_eV": -0.9}}, "states_at_the_fermi_level_per_eV_per_atom": 0.22, "mean_states_per_eV_per_atom_in_ranges_from_the_fermi_level": {"−1.5 to 0 eV": 0.59, "−0.3 to 0 eV": 0.29, "0 to 0.3 eV": 0.16, "0 to 1.5 eV": 0.29}, "shares_at_the_fermi_level_percent": {"Se 4p": 75, "Pt 5d": 11, "Ir 5d": 10, "the rest": 4}, "states_at_the_fermi_level_per_eV_per_atom_of_its_element": {"Pt 5d": 0.086, "Ir 5d": 0.4, "Se 4p": 0.25}}, "structure": {"cell": {"a": 6.439, "b": 11.151, "c": 10.886, "beta": 101.37}, "sites": [["Pt", "2a", 0, 0, 0], ["Pt", "4g", 0, 0.3333, 0], ["Pt", "4h", 0, 0.1667, 0.5], ["Ir", "2d", 0, 0.5, 0.5], ["Se", "4i", 0.2093, 0, 0.6209], ["Se", "4i", 0.3739, 0, 0.1219], ["Se", "8j", 0.126, 0.1667, 0.8779], ["Se", "8j", 0.2058, 0.3345, 0.6209]], "relaxed_in": "r²SCAN+rVV10", "starting_structure": "a calculated one from the Alexandria database"}, "ground_state": {"method": "r²SCAN+rVV10", "program": "our DFT code", "energy_above_hull_meV_per_atom": 14, "magnetic_order": "none"}, "notes_on_the_results": {"notes": ["Within 1.5 eV of the Fermi level the density of states, per eV and atom and averaged over about 0.1 eV, is highest (0.97) at the lower end of that range. Within 1.5 eV of the Fermi level it is lowest (0.007) at +0.55 eV."]}, "run_times": {"this_property": ["Our DFT code, r²SCAN+rVV10 single point with density of states (18 atoms, 196 k-points, 864-point k-mesh for the density of states): 1.7 min on 16 vCPUs (AMD EPYC)."]}}